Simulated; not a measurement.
{"formula": "SnTa4Se8", "space_group": "P6_3/mmc", "property": "relaxed structure and formation energy", "method": {"name": "r²SCAN", "program": "dft", "known_error": "On compounds other than oxides and halides in our tests, it missed measured formation enthalpies by 0.06 eV per atom and volumes by 1.6% on average. Its competing phases and elements may have used any of our builds. Put on one zero, their energies agreed within 0.13 meV per atom in nine of ten, but about one magnetic run in fifty ended in another state."}, "notes": ["A learned potential took the relaxation's first steps, and DFT finished it. No distortion of lower symmetry was looked for, except any that an order of spins or orbitals brings, so the crystal may be unstable against one.", "The values with spin–orbit coupling rest on a further run, with no atom moved. All the others leave it out.", "The hull is built from a list of measured and predicted phases of these elements, in the same method. Most of those were relaxed by a learned potential and then loosely by DFT, which in a few left the potential's cell as it was.", "In our tests the cohesive energies of 22 transition metals missed by 0.4 eV per atom on average, and a compound carries its elements' errors in proportion.", "The states at the Fermi level are averaged over about 0.1 eV.", "A label such as Ta1 counts that element's sites, in the structure's order.", "The formation energy is relative to grey Sn, bcc Ta and trigonal Se."], "structure": {"cell": {"a": 6.966, "c": 15.064}, "sites": [["Sn", "2a", 0, 0, 0], ["Ta", "2b", 0, 0, 0.25], ["Ta", "6h", 0.4893, 0.9786, 0.25], ["Se", "4f", "1/3", "2/3", 0.134], ["Se", "12k", 0.1693, 0.3386, 0.6423]], "relaxed_in": "r²SCAN", "before_relaxation": {"source": "a guess, made by putting other elements into another crystal's structure, and relaxing or resizing it with learned potentials", "space_group": "P6_3mc", "cell": {"a": 6.986, "c": 15.112}, "sites": [["Sn", "2a", 0, 0, 0], ["Ta", "2a", 0, 0, 0.2446], ["Ta", "6c", 0.4932, 0.5068, 0.2442], ["Se", "2b", "1/3", "2/3", 0.131], ["Se", "2b", "1/3", "2/3", 0.3572], ["Se", "6c", 0.1681, 0.8319, 0.8519], ["Se", "6c", 0.1688, 0.8312, 0.6369]]}}, "values": {"formation_energy_eV_per_atom": -0.874, "energy_above_hull_meV_per_atom": 0, "cohesive_energy_eV_per_atom": 5.13, "band_gap_eV": 0.0, "states_at_fermi_level_per_eV_per_atom": 0.29, "unenhanced_sommerfeld_coefficient_mJ_per_K2_per_mol_of_atoms": 0.68, "density_g_per_cm3": 7.73, "volume_Å3_per_atom": 24.35, "magnetic_order": "none", "formation_energy_with_spin_orbit_eV_per_atom": -0.869, "band_gap_with_spin_orbit_eV": 0.0, "states_at_fermi_level_with_spin_orbit_per_eV_per_atom": 0.29, "dimensions_of_bonding": 3, "is_polar": false, "nearest_neighbours_Å": {"Ta–Se": 2.57, "Sn–Se": 2.96}, "neighbours": {"Sn": "6 Se at 2.96 Å", "Ta1": "6 Se at 2.61 Å and 6 Ta at 3.49 Å [TaSe₆ trigonal prism]", "Ta2": "6 Se (2 at 2.57 and 4 at 2.63 Å) and 4 Ta (2 at 3.26 and 2 at 3.49 Å) [TaSe₆ trigonal prism]", "Se1": "3 Ta at 2.57 Å", "Se2": "3 Ta (1 at 2.61 and 2 at 2.63 Å) and 1 Sn at 2.96 Å"}, "shortest_distances_of_other_pairs_Å": {"Sn–Ta": 3.77}, "lowest_mixture_of_other_formulas": [{"formula": "TaSe2", "space_group": "R3m", "share_of_atoms": 0.923, "formation_energy_eV_per_atom": -0.939, "structure_is_from": "the Materials Project"}, {"formula": "Sn", "share_of_atoms": 0.077}], "energy_above_that_mixture_meV_per_atom": -7}, "notes_on_the_results": {"notes": ["The crystal's relaxation began in space group P6_3mc with 26 atoms in the primitive cell, and ended within 0.03 Å of the higher symmetry of space group P6_3/mmc.", "Through its 6 Se, Sn shares faces with 2 Ta, and corners with 12 Ta. Through its 6 Se, Ta1 shares faces with 2 Sn, and edges with 6 Ta. Through its 6 Se, Ta2 shares edges with 6 Ta, and corners with 4 Sn.", "No other structure of this formula was found to lie lower.", "No lower state came from starting with parallel or opposed spins."]}, "run_times": {"relaxation_and_ground_state": ["The learned potential PET-MAD, first guess at the structure, which DFT may not use (26 atoms): 21 s on 4 vCPUs (AMD EPYC).", "r²SCAN single point, 2 runs (26 atoms): 19 s (75 k-points, light settings) and 2.0 min (32 k-points, spin-polarised) on 4 vCPUs (Intel Xeon).", "r²SCAN single point, 12 runs: from 10 s (26 atoms, 108 k-points, light settings) to 3.7 min (26 atoms, 75 k-points, spin-polarised, light settings) on 16 vCPUs, summing to 12 min.", "r²SCAN relaxation (26 atoms, 81 k-points, 6 steps): 51 s on 16 vCPUs (Intel Xeon).", "r²SCAN single point with band energies (26 atoms, 108 k-points, bands at 60 k-points): 54 s on 16 vCPUs (Intel Xeon).", "r²SCAN single point with density of states (26 atoms, 50 k-points, 400-point k-mesh for the density of states): 19 s on 16 vCPUs (AMD EPYC).", "r²SCAN+SOC single point with density of states (26 atoms, 50 k-points, 400-point k-mesh for the density of states): 2.5 min on 16 vCPUs (Intel Xeon).", "Together these used 4.5 vCPU-hours."]}}